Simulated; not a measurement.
{"formula": "BaPt2In2", "space_group": "I4/mmm", "property": "optical response and colour of a metal", "method": {"name": "r²SCAN", "program": "dft", "known_error": "In our tests on 21 metals, its reflectance near 633 nm missed the measured one by 4 percentage points in the median, but by 19 to 28 in copper, TiN and AuAl₂, and in an earlier test by 38 in VN."}, "notes": ["The spectrum is that of independent particles, without local fields or spin–orbit coupling. The free electrons' damping isn't calculated, but taken as 0.1 eV. The transitions between bands are smeared by 0.1 eV, and their lifetimes, which would smooth peaks and dips, are left out.", "A reflectance is a flat surface's at normal incidence, and the colour is that of its mirror reflection in daylight. They and ε are means over polarisations. The film is free-standing and has that mean ε, and the sunlight is AM1.5G. The sphere is far smaller than the wavelength, and a value for a range is a mean over photon energy. The dip is the lowest clear local minimum from 390 to 750 nm, and its place is only rough.", "The lowest plasmon is taken as the first energy at which ε₁ rises through zero with an ε₂ under 2, or under 5 if that zero is sharp. The strongest peak of energy loss can lie far higher. Over 8 eV ε₁ often grazes zero, so the plasmon can be many eV wide, and another zero could have counted. Its energy hasn't been tested against measurement."], "caution": "The crystal's structure or ground state is in some doubt; see the notes after the results.", "structure": {"cell": {"a": 4.948, "c": 10.315}, "sites": [["Ba", "2a", 0, 0, 0], ["Pt", "4d", 0, 0.5, 0.25], ["In", "4e", 0, 0, 0.3537]], "relaxed_in": "r²SCAN", "starting_structure": "a calculated one from the Open Quantum Materials Database"}, "values": {"unscreened_plasma_energy_of_free_electrons_eV": 4.61, "least_unscreened_plasma_energy_over_polarisations_eV": 3.58, "polarisation_of_plasmon_and_onset": "across c", "lowest_plasmon_eV": 9.53, "interband_onset_eV": null, "reflectance_percent": {"450 nm": 41, "550 nm": 61, "633 nm": 68, "650 nm": 69}, "permittivity_at_633_nm": {"ε1": -10, "ε2": 11}, "dip_in_reflectance": {"wavelength_nm": 480, "reflectance_percent": 37}, "interband_ε2": {"0.5 eV": 42, "0.75 eV": 45, "1 eV": 44, "1.25 eV": 22, "1.5 eV": 19, "2 eV": 9.8, "3 eV": 7.7, "5 eV": 5.6}, "plasmonic_quality_−ε1/ε2_at_633_nm": 0.94, "colour_CIELAB": {"L*": 81, "a*": 3, "b*": 19, "C*": 19}, "sunlight_absorbed_by_an_opaque_piece_percent": 37, "daylight_through_a_10_nm_film_percent": 43, "width_of_hyperbolic_range_eV": 0.0, "absorption_of_a_small_sphere_in_water_um2_per_um3": {"400 to 700 nm": 27, "700 to 1350 nm": 5.3}, "mean_interband_ε2_from_800_to_2500_nm": 34}, "ground_state": {"method": "r²SCAN", "program": "dft", "energy_above_hull_meV_per_atom": 71, "magnetic_order": "none"}, "notes_on_the_results": {"notes": ["The free electrons' plasma energy is 4.61 eV (5.0 across c and 3.6 along c). The plasmon is given for light polarised across c, where the crystal conducts best. With the transitions between bands, the lowest plasmon lies at 9.53 eV, where that polarisation's ε₁ rises through zero and ε₂, with the free electrons' part, is 1.6.", "Up to 8 eV, the mean ε₂ of the transitions between bands has local peaks of 8.6 at 2.7 eV and 6.0 at 5.4 eV. For light polarised across c, the ε₂ of the transitions between bands is already over 1 at 0.3 eV, the lowest energy that is looked at, so no onset is given. A clear window, in which it stays under 1 just above the plasmon, is looked for only where the plasmon lies under 5 eV.", "At 633 nm, depending on the polarisation, it reflects 66% across c and 71% along c, a contrast of 4 points by the unrounded values.", "Between 0.5 and 5 eV, a small sphere of it in water absorbs with its most prominent peak at 2.34 eV, where its cross-section for each volume is 41 μm² per μm³ and ε is −2.4 + 3.1i for the polarisation that absorbs most. By 5 eV that cross-section has risen further, to 64. The sphere's plasmon needs ε₁ near −3.5 and a small ε₂.", "From 2.50 eV to 5.44 eV, ε₁ is negative for one polarisation and positive for another, and that is the widest of several such stretches. But to count as hyperbolic it has to be larger in size than ε₂ in both, and no such range is 0.05 eV wide. Within that stretch it comes nearest at 3.04 eV, where ε is −4.0 + 8.2i across c and 5.5 + 7.8i along c.", "The remaining notes are on the crystal's structure and ground state.", "Another structure of this formula, one from the Materials Project in space group I4/mmm too but with its atoms arranged differently, lies 70 meV per atom below the crystal."]}, "run_times": {"this_property": ["r²SCAN single point with independent-particle optics (5 atoms, 600 k-points, 88 bands, k·p interpolation between the k-points): 87 s on 4 vCPUs (Intel Xeon)."]}}